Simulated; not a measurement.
{"formula": "Hf3NbFe2", "space_group": "P4/mmm", "property": "magnetic ground state among collinear orders", "method": {"name": "r²SCAN", "program": "dft", "known_error": "On metals of V to Ni other than oxides and halides in our tests, it told rightly whether a magnet has a net moment or is an antiferromagnet in 82 of 96, made strong magnets' net moments 14% too large on average, and gave moments to 13 of 22 that have no magnetic order. Its competing phases and elements may have used any of our builds. Put on one zero, their energies agreed within 0.13 meV per atom in nine of ten, but about one magnetic run in fifty ended in another state."}, "notes": ["The moments are spins alone, and a site's is that within a sphere whose radius is about 0.4 of its atom's shortest bond.", "A label such as Hf2 counts that element's sites, in the structure's order.", "The values with spin–orbit coupling rest on a further run, with no atom moved and the spins started along c. All the others leave it out.", "r²SCAN puts the magnetic metals Cr, Fe and Co too low in energy beside many of their compounds, so one that has been made can seem unstable, most of all where that element is among its competing phases.", "Plain r²SCAN's moments in the antiferromagnetic metals that we tested were about right where the measured ones are large, but 1 to 2 μB too high where those are about 2 μB or less. Plain r²SCAN also gives moments, small or large, to many metals that have no magnetic order."], "caution": "Some of these results are doubtful; see the notes after them.", "values": {"magnetic_order": "antiferromagnetic", "kind_of_order_is_decided_in_this_method": true, "net_moment_μB_per_formula_unit": 0.0, "site_moments_μB": {"Hf2": [0.15, -0.15], "Nb": [0.05, -0.05], "Fe": [1.24, -1.24]}, "with_spin_orbit": {"sizes_of_spin_moments_μB": {"Fe": 1.23}}, "without_it_on_the_same_k_points": {"sizes_of_spin_moments_μB": {"Fe": 1.23}}, "list_of_orders": [{"order": "the ground state's order (spins opposed in 1/5 of the Fe–Fe pairs at 3.16 Å, 1/3 at 7.06 Å and none at 7.10 Å)", "energy_meV_per_magnetic_atom": -22}, {"order": "spins opposed in 1/5 of the Fe–Fe pairs at 3.16 Å, 1/3 at 7.06 Å and all at 7.10 Å", "energy_meV_per_magnetic_atom": -7.7}, {"order": "spins opposed in 2/5 of the Fe–Fe pairs at 3.16 Å, 1/3 at 7.06 Å and none at 7.10 Å", "energy_meV_per_magnetic_atom": -2.1}, {"order": "parallel spins", "energy_meV_per_magnetic_atom": 0}]}, "structure": {"cell": {"a": 3.165, "c": 10.225}, "sites": [["Hf", "1a", 0, 0, 0], ["Hf", "2g", 0, 0, 0.302], ["Nb", "1d", 0.5, 0.5, 0.5], ["Fe", "2h", 0.5, 0.5, 0.1538]], "relaxed_in": "r²SCAN", "starting_structure": "a calculated one from the Alexandria database"}, "ground_state": {"method": "r²SCAN", "program": "dft", "energy_above_hull_meV_per_atom": 85}, "notes_on_the_results": {"notes": ["By their coarse meshes of k-points, the list's energies can be several meV off.", "Spins are opposed in all of the Fe–Fe pairs at 3.14 Å and in none at 3.17 Å. The spins form (001) layers 3.1 to 7.1 Å apart, two up and two down.", "This is the lowest state found from 19 collinear starts. The list's distances and energies, per Fe, are from rougher runs with fewer k-points, on the structure relaxed from parallel spins. With the two compared states relaxed and with the full k-points, this state lies 22 meV per Fe below parallel spins. The list leaves out further states, from +0.3 up."]}}